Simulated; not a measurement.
{"formula": "Ba3Te4O11", "space_group": "P-1", "property": "electronic permittivity and Born charges", "method": {"name": "HSE06 perturbation theory, with the ions held, on the structure from r²SCAN", "program": "dft", "known_error": "In our tests of HSE06 on 19 crystals without moments, the electronic permittivity was typically 2% from the measured one, and at worst 35% too low."}, "notes": ["The indices and the reflectance, at normal incidence, hold well below the gap and above the vibrations, and the polarisability is by Clausius and Mossotti's relation. A single permittivity is a mean over directions, and the single index and the reflectance follow from the mean electronic permittivity. The principal indices are listed lowest first, and the birefringence is their spread.", "Tensors have x along a and y in the plane of a and b, and a Born tensor is that of the atom at its site's listed position, with a row for each direction of the field. An element's sites are numbered in the structure's order.", "The structure's stability wasn't tested in HSE06.", "The values leave out spin–orbit coupling.", "The remaining notes are on the crystal's structure and ground state.", "The gap in r²SCAN is typically 20 to 30% too narrow, by our tests."], "structure": {"cell": {"a": 7.948, "b": 9.518, "c": 10.079, "alpha": 97.93, "beta": 110.9, "gamma": 103.06}, "sites": [["Ba", "2i", 0.1416, 0.4089, 0.1767], ["Ba", "2i", 0.2839, 0.5432, 0.6269], ["Ba", "2i", 0.3097, 0.015, 0.1131], ["Te", "2i", 0.0497, 0.7596, 0.2829], ["Te", "2i", 0.0776, 0.8773, 0.7029], ["Te", "2i", 0.4391, 0.1935, 0.5387], ["Te", "2i", 0.4716, 0.3078, 0.943], ["O", "2i", 0.0039, 0.0573, 0.1535], ["O", "2i", 0.0581, 0.6771, 0.1082], ["O", "2i", 0.0657, 0.602, 0.3721], ["O", "2i", 0.1474, 0.2787, 0.4129], ["O", "2i", 0.2097, 0.7601, 0.8051], ["O", "2i", 0.264, 0.3518, 0.8104], ["O", "2i", 0.334, 0.8658, 0.3606], ["O", "2i", 0.4, 0.3156, 0.1], ["O", "2i", 0.405, 0.1023, 0.8787], ["O", "2i", 0.4612, 0.6075, 0.3608], ["O", "2i", 0.4817, 0.2069, 0.372]], "relaxed_in": "r²SCAN", "starting_structure": "a measured one from the Crystallography Open Database"}, "values": {"electronic_permittivity": 3.5, "refractive_index": 1.87, "principal_refractive_indices": [1.798, 1.859, 1.949], "birefringence": 0.151, "reflectance_below_the_gap": 0.092, "electronic_polarisability_Å3_per_formula_unit": 36.5, "electronic_permittivity_tensor": [[3.55, -0.1, 0.24], [-0.1, 3.38, 0.05], [0.24, 0.05, 3.55]], "born_charges_e": [{"site": "Ba1", "mean": 2.75, "tensor": [[2.5, -0.07, -0.15], [0.16, 2.84, 0.26], [-0.11, 0.26, 2.91]]}, {"site": "Ba2", "mean": 2.87, "tensor": [[2.64, -0.04, -0.12], [-0.06, 3.22, -0.07], [-0.11, -0.13, 2.76]]}, {"site": "Ba3", "mean": 2.8, "tensor": [[2.78, -0.06, -0.02], [-0.13, 2.55, -0.19], [-0.18, -0.06, 3.08]]}, {"site": "Te1", "mean": 3.65, "tensor": [[5.05, 1.4, 1.13], [0.44, 2.62, -0.14], [1.54, 0.51, 3.27]]}, {"site": "Te2", "mean": 2.89, "tensor": [[2.88, 0.2, 0.66], [0.17, 2.9, 0.8], [0.65, 0.86, 2.88]]}, {"site": "Te3", "mean": 3.41, "tensor": [[3.86, -1.51, 0.75], [-0.79, 2.71, 0.09], [0.99, -0.34, 3.64]]}, {"site": "Te4", "mean": 2.92, "tensor": [[2.35, -0.87, 0.42], [-0.74, 2.95, -0.16], [-0.06, -0.35, 3.47]]}, {"site": "O1", "mean": -1.83, "tensor": [[-2.0, 0.07, 0.43], [0.42, -1.5, -0.35], [0.48, 0.03, -1.97]]}, {"site": "O2", "mean": -1.78, "tensor": [[-1.44, 0.15, 0.22], [0.07, -1.34, -0.02], [0.41, -0.43, -2.55]]}, {"site": "O3", "mean": -1.82, "tensor": [[-1.52, -0.12, 0.11], [0.18, -2.28, 0.47], [-0.1, 0.69, -1.65]]}, {"site": "O4", "mean": -2.12, "tensor": [[-2.23, -0.16, -0.84], [-0.34, -1.92, -0.2], [-1.18, -0.55, -2.21]]}, {"site": "O5", "mean": -1.85, "tensor": [[-1.95, 0.9, -0.68], [0.34, -1.96, 0.29], [-0.26, 0.37, -1.62]]}, {"site": "O6", "mean": -2.21, "tensor": [[-3.0, -0.44, -1.31], [0.34, -1.46, 0.41], [-1.48, 0.01, -2.17]]}, {"site": "O7", "mean": -2.39, "tensor": [[-3.81, -0.03, -1.25], [0.23, -1.52, 0.09], [-1.88, -0.04, -1.84]]}, {"site": "O8", "mean": -1.8, "tensor": [[-1.61, -0.1, 0.18], [0.14, -1.48, -0.15], [0.97, 0.24, -2.32]]}, {"site": "O9", "mean": -1.88, "tensor": [[-1.53, 0.45, 0.03], [-0.13, -2.61, -0.44], [-0.06, -0.49, -1.48]]}, {"site": "O10", "mean": -1.85, "tensor": [[-1.56, 0.51, 0.18], [-0.07, -2.25, -0.61], [-0.27, -0.9, -1.75]]}, {"site": "O11", "mean": -1.77, "tensor": [[-1.41, -0.28, 0.26], [-0.24, -1.46, -0.08], [0.65, 0.31, -2.46]]}]}, "ground_state": {"method": "r²SCAN", "program": "dft", "energy_above_hull_meV_per_atom": 0, "magnetic_order": "none"}, "run_times": {"this_property": ["HSE06 single point (36 atoms, 6 k-points): 29 s on 16 vCPUs (AMD EPYC).", "HSE06 DFPT permittivity and Born charges with their ground state (36 atoms, 6 k-points, further k-points of its own for the field's response): 2.5 min on 32 vCPUs (AMD EPYC).", "Together these used 87 vCPU-minutes."]}}